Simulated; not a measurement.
{"material": "amorphous Tb₂O₃ on 4H-SiC", "family": "amorphous insulators on GaN and silicon carbide", "design": {"channel": "4H-SiC", "host": "Tb", "guest": null, "share": 0.1, "nitrogen": 0}, "what": "one periodic stack of amorphous Tb₂O₃ and 4H-SiC(0001), with two interfaces", "formula": "Tb36C120H24O66Si120", "method": "Quenched from the melt with the learned potential PET-MAD, and partly relaxed in r²SCAN (our DFT code) with the channel's inner planes held. The barriers use this stack's line-up, HSE06 edges for the channel, and dielectric-dependent PBE0 edges for the vibrating glass. The channel is two mirrored halves, whose backs are capped with hydrogen and face each other across a gap.", "check_against_measurements": {"summary": "Barriers for holes were compared with 18 photoemission values from three groups, mostly of simple oxides on GaN. A change of insulator within one group's values was 0.63 eV off, against 1.03 eV for predicting no change, but among the metal oxides alone it was hardly better than predicting no change. Barriers for electrons failed the same check (1.6 eV off, no better than no change), and oxynitrides, the interface's own dipole and the other properties are unchecked.", "properties": {"barrier for holes": {"bar": "missed, with an error in a change of 0.63 eV, where 0.5 was allowed and predicting no change gives 1.03", "least_change_taken_as_resolved": "0.65 eV"}}, "failed": {"barrier for electrons": "an error in a change of 1.63 eV, against a bar of 0.50 and 1.60 for predicting no change"}}, "known_limit": "Against 12 measured cases on GaN and SiC, ten of this method's conduction edges were within about 0.8 eV, as often high as low. MgO's was about 3 eV too low, and that of an oxide of Al and Ti 1.5 eV too high. So a change in the barrier for electrons between insulators was no better than predicting none. Where our DFT code holds a lanthanide's 4f shell in the core, it uses pslibrary's PAW files with an added f projector. That projector was set by agreement with VASP, so a repeat in VASP isn't wholly independent.", "caveats": ["The learned potential treated Tb as Y. DFT has Tb with its 4f shell in the core, so the edges leave out any 4f levels.", "By our own rule, a cell is partly crystallised if its cations' strongest Bragg peak is over half a perfect crystal's. Glassy ones have 0.15 to 0.4 of it, and some lie between.", "The hybrid's gaps of these glasses can miss those of real films by about 2 eV either way. Silica's is 9.9 eV against a measured 8.9 (Afanas'ev and Stesmans, 2000), and MgO's barriers on GaN are 2.3 eV for holes and 0.1 for electrons, against a measured 1.2 and 2.8 (Supardan and colleagues, 2019)."], "caution": "Some of these results are doubtful; see the notes after them.", "quench_ps": 13.8, "partly_crystallised": false, "strongest_bragg_peak_of_the_cations": 0.456, "barriers_ev": {"electrons": -0.603, "holes": 2.625}, "r2scan_gap_at_one_k_point_ev": 2.249, "largest_force_left_ev_angstrom": 0.071, "structure_from_learned_potential": {"lattice_angstrom": [[9.228, 5.328, 0.0], [-9.228, 5.328, 0.0], [0.0, 0.0, 45.027]], "sites_fractional": [["Si", 0.0034, 0.5015, 0.6079], ["Si", 0.1682, 0.836, 0.6098], ["Si", 0.0038, 0.0074, 0.6097], ["Si", 0.1758, 0.3378, 0.609], ["Si", 0.334, 0.6703, 0.6078], ["Si", 0.3343, 0.1706, 0.6088], ["Si", 0.5053, 0.5066, 0.6077], ["Si", 0.6659, 0.8393, 0.6094], ["Si", 0.4993, 0.0036, 0.6094], ["Si", 0.6709, 0.3399, 0.6088], ["Si", 0.8374, 0.6718, 0.6088], ["Si", 0.8335, 0.1726, 0.6098], ["C", 0.1675, 0.6701, 0.5945], ["C", 0.3338, 0.0028, 0.5952], ["C", 0.169, 0.1699, 0.5944], ["C", 0.3377, 0.5053, 0.5941], ["C", 0.5008, 0.838, 0.5948], ["C", 0.5025, 0.337, 0.5949], ["C", 0.6714, 0.6743, 0.5949], ["C", 0.8345, 0.0044, 0.596], ["C", 0.6666, 0.1704, 0.5952], ["C", 0.8369, 0.5045, 0.5947], ["C", 0.0028, 0.8387, 0.5956], ["C", 0.0043, 0.3348, 0.5952], ["Si", 0.1667, 0.6674, 0.5527], ["Si", 0.3333, 0.0003, 0.5531], ["Si", 0.1668, 0.167, 0.5527], ["Si", 0.3338, 0.5007, 0.5525], ["Si", 0.5003, 0.8343, 0.5528], ["Si", 0.5003, 0.3336, 0.5528], ["Si", 0.6676, 0.6684, 0.5528], ["Si", 0.8335, 0.0007, 0.5534], ["Si", 0.6664, 0.1672, 0.5531], ["Si", 0.8338, 0.5007, 0.5527], ["Si", 0.0006, 0.8344, 0.5532], ["Si", 0.0007, 0.3331, 0.5531], ["C", 0.1667, 0.5, 0.5388], ["C", 0.3333, 0.8333, 0.5388], ["C", 0.1667, 1.0, 0.5388], ["C", 0.3333, 0.3333, 0.5388], ["C", 0.5, 0.6667, 0.5388], ["C", 0.5, 0.1667, 0.5388], ["C", 0.6667, 0.5, 0.5388], ["C", 0.8333, 0.8333, 0.5388], ["C", 0.6667, 1.0, 0.5388], ["C", 0.8333, 0.3333, 0.5388], ["C", 0.0, 0.6667, 0.5388], ["C", 0.0, 0.1667, 0.5388], ["Si", 0.1667, 0.5, 0.4968], ["Si", 0.3333, 0.8333, 0.4968], ["Si", 0.1667, 1.0, 0.4968], ["Si", 0.3333, 0.3333, 0.4968], ["Si", 0.5, 0.6667, 0.4968], ["Si", 0.5, 0.1667, 0.4968], ["Si", 0.6667, 0.5, 0.4968], ["Si", 0.8333, 0.8333, 0.4968], ["Si", 0.6667, 1.0, 0.4968], ["Si", 0.8333, 0.3333, 0.4968], ["Si", 0.0, 0.6667, 0.4968], ["Si", 0.0, 0.1667, 0.4968], ["C", 0.1667, 0.6667, 0.4828], ["C", 0.3333, 0.0, 0.4828], ["C", 0.1667, 0.1667, 0.4828], ["C", 0.3333, 0.5, 0.4828], ["C", 0.5, 0.8333, 0.4828], ["C", 0.5, 0.3333, 0.4828], ["C", 0.6667, 0.6667, 0.4828], ["C", 0.8333, 0.0, 0.4828], ["C", 0.6667, 0.1667, 0.4828], ["C", 0.8333, 0.5, 0.4828], ["C", 0.0, 0.8333, 0.4828], ["C", 0.0, 0.3333, 0.4828], ["Si", 0.1667, 0.6667, 0.4408], ["Si", 0.3333, 0.0, 0.4408], ["Si", 0.1667, 0.1667, 0.4408], ["Si", 0.3333, 0.5, 0.4408], ["Si", 0.5, 0.8333, 0.4408], ["Si", 0.5, 0.3333, 0.4408], ["Si", 0.6667, 0.6667, 0.4408], ["Si", 0.8333, 0.0, 0.4408], ["Si", 0.6667, 0.1667, 0.4408], ["Si", 0.8333, 0.5, 0.4408], ["Si", 0.0, 0.8333, 0.4408], ["Si", 0.0, 0.3333, 0.4408], ["C", 1.0, 0.5, 0.427], ["C", 0.1667, 0.8333, 0.427], ["C", 0.0, 0.0, 0.427], ["C", 0.1667, 0.3333, 0.427], ["C", 0.3333, 0.6667, 0.427], ["C", 0.3333, 0.1667, 0.427], ["C", 0.5, 0.5, 0.427], ["C", 0.6667, 0.8333, 0.427], ["C", 0.5, 1.0, 0.427], ["C", 0.6667, 0.3333, 0.427], ["C", 0.8333, 0.6667, 0.427], ["C", 0.8333, 0.1667, 0.427], ["Si", 1.0, 0.5, 0.3849], ["Si", 0.1667, 0.8333, 0.3849], ["Si", 0.0, 0.0, 0.3849], ["Si", 0.1667, 0.3333, 0.3849], ["Si", 0.3333, 0.6667, 0.3849], ["Si", 0.3333, 0.1667, 0.3849], ["Si", 0.5, 0.5, 0.3849], ["Si", 0.6667, 0.8333, 0.3849], ["Si", 0.5, 1.0, 0.3849], ["Si", 0.6667, 0.3333, 0.3849], ["Si", 0.8333, 0.6667, 0.3849], ["Si", 0.8333, 0.1667, 0.3849], ["C", 0.1667, 0.6667, 0.3709], ["C", 0.3333, 0.0, 0.3709], ["C", 0.1667, 0.1667, 0.3709], ["C", 0.3333, 0.5, 0.3709], ["C", 0.5, 0.8333, 0.3709], ["C", 0.5, 0.3333, 0.3709], ["C", 0.6667, 0.6667, 0.3709], ["C", 0.8333, 0.0, 0.3709], ["C", 0.6667, 0.1667, 0.3709], ["C", 0.8333, 0.5, 0.3709], ["C", 0.0, 0.8333, 0.3709], ["C", 0.0, 0.3333, 0.3709], ["H", 0.1667, 0.6667, 0.3472], ["H", 0.3333, 0.0, 0.3472], ["H", 0.1667, 0.1667, 0.3472], ["H", 0.3333, 0.5, 0.3472], ["H", 0.5, 0.8333, 0.3472], ["H", 0.5, 0.3333, 0.3472], ["H", 0.6667, 0.6667, 0.3472], ["H", 0.8333, 0.0, 0.3472], ["H", 0.6667, 0.1667, 0.3472], ["H", 0.8333, 0.5, 0.3472], ["H", 0.0, 0.8333, 0.3472], ["H", 0.0, 0.3333, 0.3472], ["Si", 0.9979, 0.5016, 0.9998], ["Si", 0.1703, 0.8338, 0.0001], ["Si", 0.9991, 0.9993, 0.9987], ["Si", 0.1591, 0.3328, 0.9986], ["Si", 0.3319, 0.6665, 0.9977], ["Si", 0.3333, 0.1664, 0.9995], ["Si", 0.4942, 0.4981, 0.999], ["Si", 0.6699, 0.8323, 0.0005], ["Si", 0.4997, 0.9963, 0.0006], ["Si", 0.6689, 0.3434, 0.0003], ["Si", 0.8355, 0.6687, 0.0004], ["Si", 0.8262, 0.1685, 0.0002], ["C", 0.1679, 0.6666, 0.0137], ["C", 0.3347, 0.0011, 0.0139], ["C", 0.1655, 0.1677, 0.0124], ["C", 0.3285, 0.4989, 0.0125], ["C", 0.5, 0.8301, 0.0136], ["C", 0.4977, 0.3345, 0.0138], ["C", 0.665, 0.6634, 0.0137], ["C", 0.834, 0.0022, 0.0136], ["C", 0.6616, 0.1696, 0.0139], ["C", 0.8346, 0.5037, 0.0147], ["C", 0.0018, 0.8354, 0.0137], ["C", 0.9963, 0.3334, 0.0138], ["Si", 0.1672, 0.6665, 0.0556], ["Si", 0.3337, 0.0005, 0.0559], ["Si", 0.1663, 0.167, 0.0552], ["Si", 0.3322, 0.4999, 0.0552], ["Si", 0.4996, 0.8323, 0.0557], ["Si", 0.4995, 0.3335, 0.0557], ["Si", 0.6661, 0.6656, 0.0557], ["Si", 0.8338, 0.0005, 0.0556], ["Si", 0.6656, 0.1673, 0.0559], ["Si", 0.8337, 0.5006, 0.0562], ["Si", 0.0003, 0.8338, 0.0557], ["Si", 0.9997, 0.3334, 0.0557], ["C", 0.1667, 0.5, 0.0698], ["C", 0.3333, 0.8333, 0.0698], ["C", 0.1667, 1.0, 0.0698], ["C", 0.3333, 0.3333, 0.0698], ["C", 0.5, 0.6667, 0.0698], ["C", 0.5, 0.1667, 0.0698], ["C", 0.6667, 0.5, 0.0698], ["C", 0.8333, 0.8333, 0.0698], ["C", 0.6667, 1.0, 0.0698], ["C", 0.8333, 0.3333, 0.0698], ["C", 0.0, 0.6667, 0.0698], ["C", 0.0, 0.1667, 0.0698], ["Si", 0.1667, 0.5, 0.1118], ["Si", 0.3333, 0.8333, 0.1118], ["Si", 0.1667, 1.0, 0.1118], ["Si", 0.3333, 0.3333, 0.1118], ["Si", 0.5, 0.6667, 0.1118], ["Si", 0.5, 0.1667, 0.1118], ["Si", 0.6667, 0.5, 0.1118], ["Si", 0.8333, 0.8333, 0.1118], ["Si", 0.6667, 1.0, 0.1118], ["Si", 0.8333, 0.3333, 0.1118], ["Si", 0.0, 0.6667, 0.1118], ["Si", 0.0, 0.1667, 0.1118], ["C", 0.1667, 0.6667, 0.1258], ["C", 0.3333, 0.0, 0.1258], ["C", 0.1667, 0.1667, 0.1258], ["C", 0.3333, 0.5, 0.1258], ["C", 0.5, 0.8333, 0.1258], ["C", 0.5, 0.3333, 0.1258], ["C", 0.6667, 0.6667, 0.1258], ["C", 0.8333, 0.0, 0.1258], ["C", 0.6667, 0.1667, 0.1258], ["C", 0.8333, 0.5, 0.1258], ["C", 0.0, 0.8333, 0.1258], ["C", 0.0, 0.3333, 0.1258], ["Si", 0.1667, 0.6667, 0.1678], ["Si", 0.3333, 0.0, 0.1678], ["Si", 0.1667, 0.1667, 0.1678], ["Si", 0.3333, 0.5, 0.1678], ["Si", 0.5, 0.8333, 0.1678], ["Si", 0.5, 0.3333, 0.1678], ["Si", 0.6667, 0.6667, 0.1678], ["Si", 0.8333, 0.0, 0.1678], ["Si", 0.6667, 0.1667, 0.1678], ["Si", 0.8333, 0.5, 0.1678], ["Si", 0.0, 0.8333, 0.1678], ["Si", 0.0, 0.3333, 0.1678], ["C", 1.0, 0.5, 0.1816], ["C", 0.1667, 0.8333, 0.1816], ["C", 0.0, 0.0, 0.1816], ["C", 0.1667, 0.3333, 0.1816], ["C", 0.3333, 0.6667, 0.1816], ["C", 0.3333, 0.1667, 0.1816], ["C", 0.5, 0.5, 0.1816], ["C", 0.6667, 0.8333, 0.1816], ["C", 0.5, 1.0, 0.1816], ["C", 0.6667, 0.3333, 0.1816], ["C", 0.8333, 0.6667, 0.1816], ["C", 0.8333, 0.1667, 0.1816], ["Si", 1.0, 0.5, 0.2237], ["Si", 0.1667, 0.8333, 0.2237], ["Si", 0.0, 0.0, 0.2237], ["Si", 0.1667, 0.3333, 0.2237], ["Si", 0.3333, 0.6667, 0.2237], ["Si", 0.3333, 0.1667, 0.2237], ["Si", 0.5, 0.5, 0.2237], ["Si", 0.6667, 0.8333, 0.2237], ["Si", 0.5, 1.0, 0.2237], ["Si", 0.6667, 0.3333, 0.2237], ["Si", 0.8333, 0.6667, 0.2237], ["Si", 0.8333, 0.1667, 0.2237], ["C", 0.1667, 0.6667, 0.2377], ["C", 0.3333, 0.0, 0.2377], ["C", 0.1667, 0.1667, 0.2377], ["C", 0.3333, 0.5, 0.2377], ["C", 0.5, 0.8333, 0.2377], ["C", 0.5, 0.3333, 0.2377], ["C", 0.6667, 0.6667, 0.2377], ["C", 0.8333, 0.0, 0.2377], ["C", 0.6667, 0.1667, 0.2377], ["C", 0.8333, 0.5, 0.2377], ["C", 0.0, 0.8333, 0.2377], ["C", 0.0, 0.3333, 0.2377], ["H", 0.1667, 0.6667, 0.2614], ["H", 0.3333, 0.0, 0.2614], ["H", 0.1667, 0.1667, 0.2614], ["H", 0.3333, 0.5, 0.2614], ["H", 0.5, 0.8333, 0.2614], ["H", 0.5, 0.3333, 0.2614], ["H", 0.6667, 0.6667, 0.2614], ["H", 0.8333, 0.0, 0.2614], ["H", 0.6667, 0.1667, 0.2614], ["H", 0.8333, 0.5, 0.2614], ["H", 0.0, 0.8333, 0.2614], ["H", 0.0, 0.3333, 0.2614], ["O", 0.63, 0.4359, 0.7954], ["Tb", 0.8889, 0.0815, 0.6802], ["O", 0.3815, 0.5939, 0.7988], ["O", 0.1801, 0.8363, 0.9642], ["O", 0.5193, 0.5154, 0.6437], ["O", 0.3922, 0.3685, 0.8487], ["Tb", 0.9071, 0.1058, 0.7991], ["Tb", 0.9624, 0.3367, 0.7366], ["O", 0.3301, 0.1735, 0.6452], ["O", 0.9353, 0.3033, 0.8999], ["O", 0.9105, 0.654, 0.7532], ["O", 0.1105, 0.1537, 0.9033], ["O", 0.2029, 0.3483, 0.645], ["O", 0.1215, 0.7014, 0.904], ["O", 0.0758, 0.5985, 0.7021], ["Tb", 0.6731, 0.2523, 0.8038], ["O", 0.8791, 0.875, 0.6964], ["Tb", 0.0229, 0.8224, 0.9356], ["O", 0.7193, 0.3454, 0.857], ["Tb", 0.6071, 0.1848, 0.6785], ["O", 0.1446, 0.3295, 0.9612], ["Tb", 0.4601, 0.8446, 0.8135], ["O", 0.5041, 0.3325, 0.9094], ["O", 0.0131, 0.0209, 0.6463], ["O", 0.8953, 0.3202, 0.787], ["O", 0.074, 0.4918, 0.8496], ["O", 0.8425, 0.6752, 0.9637], ["Tb", 0.6321, 0.016, 0.7451], ["O", 0.5878, 0.6839, 0.9036], ["O", 0.4829, 0.491, 0.9623], ["O", 0.8377, 0.6692, 0.6456], ["Tb", 0.9267, 0.5559, 0.8685], ["Tb", 0.676, 0.4709, 0.7444], ["O", 0.3414, 0.1685, 0.9625], ["O", 0.0622, 0.2862, 0.6998], ["Tb", 0.1392, 0.9147, 0.8145], ["O", 0.5713, 0.1821, 0.7574], ["Tb", 0.6871, 0.6912, 0.6748], ["O", 0.8242, 0.1764, 0.6459], ["O", 0.7405, 0.9829, 0.9056], ["O", 0.9406, 0.7061, 0.8341], ["Tb", 0.4445, 0.5854, 0.8659], ["Tb", 0.5301, 0.1747, 0.9407], ["O", 0.8736, 0.0861, 0.7462], ["Tb", 0.4655, 0.2223, 0.8646], ["Tb", 0.8723, 0.5226, 0.6769], ["O", 0.2476, 0.0025, 0.857], ["Tb", 0.7916, 0.8455, 0.8765], ["O", 0.6443, 0.4926, 0.6969], ["O", 0.6589, 0.0186, 0.6966], ["O", 0.2347, 0.7852, 0.7949], ["O", 0.0073, 0.4969, 0.6443], ["Tb", 0.9326, 0.1322, 0.9336], ["O", 0.3346, 0.667, 0.9605], ["Tb", 0.6647, 0.5532, 0.9317], ["O", 0.4178, 0.8165, 0.7326], ["Tb", 0.31, 0.8712, 0.8804], ["O", 0.1294, 0.2983, 0.8133], ["Tb", 0.1664, 0.988, 0.6757], ["Tb", 0.4689, 0.8241, 0.6778], ["O", 0.6665, 0.6876, 0.7544], ["O", 0.5059, 0.0573, 0.899], ["O", 0.5353, 0.0768, 0.8363], ["O", 0.6539, 0.8402, 0.6466], ["O", 0.3994, 0.1643, 0.698], ["O", 0.2799, 0.1265, 0.7923], ["O", 0.6828, 0.3503, 0.6453], ["Tb", 0.3569, 0.3567, 0.8009], ["O", 0.2671, 0.4633, 0.8994], ["O", 0.4119, 0.3776, 0.7483], ["O", 0.8542, 0.6985, 0.9], ["O", 0.6726, 0.3675, 0.9639], ["O", 0.1686, 0.5232, 0.7534], ["Tb", 0.4037, 0.364, 0.678], ["O", 0.9997, 0.9952, 0.9618], ["Tb", 0.9091, 0.8647, 0.7436], ["Tb", 0.5436, 0.8332, 0.9341], ["O", 0.4205, 0.5929, 0.6953], ["O", 0.9404, 0.9128, 0.7933], ["O", 0.1522, 0.9351, 0.729], ["O", 0.1677, 0.839, 0.6463], ["O", 0.3286, 0.6725, 0.6441], ["Tb", 0.4191, 0.6023, 0.7461], ["O", 0.5016, 0.9843, 0.9639], ["O", 0.4931, 0.9999, 0.6462], ["O", 0.9957, 0.5051, 0.9641], ["O", 0.4053, 0.7655, 0.8584], ["Tb", 0.1304, 0.5052, 0.8034], ["O", 0.655, 0.7277, 0.8402], ["O", 0.8749, 0.0888, 0.8494], ["O", 0.6804, 0.8274, 0.9645], ["Tb", 0.7283, 0.144, 0.8741], ["Tb", 0.1547, 0.7268, 0.7426], ["Tb", 0.3514, 0.1395, 0.7464], ["O", 0.6628, 0.9989, 0.7925], ["Tb", 0.0922, 0.2935, 0.8666], ["O", 0.7852, 0.3403, 0.7108], ["Tb", 0.2991, 0.3109, 0.9301], ["Tb", 0.138, 0.5288, 0.9304], ["O", 0.8082, 0.1696, 0.9646], ["Tb", 0.1728, 0.4934, 0.6745], ["Tb", 0.7609, 0.6762, 0.8051]]}, "structure_after_r2scan": {"lattice_angstrom": [[9.228, 5.328, 0.0], [-9.228, 5.328, 0.0], [0.0, 0.0, 45.027]], "sites_fractional": [["Si", 0.0028, 0.4988, 0.6077], ["Si", 0.1672, 0.8325, 0.6095], ["Si", 0.0025, 0.004, 0.6091], ["Si", 0.1739, 0.334, 0.6085], ["Si", 0.3329, 0.667, 0.6074], ["Si", 0.3327, 0.1671, 0.6084], ["Si", 0.5035, 0.503, 0.6075], ["Si", 0.6648, 0.8361, 0.6092], ["Si", 0.4979, 0.0002, 0.609], ["Si", 0.6698, 0.337, 0.6085], ["Si", 0.8363, 0.6687, 0.6086], ["Si", 0.8325, 0.1699, 0.6097], ["C", 0.1667, 0.6674, 0.5944], ["C", 0.3328, 0.0001, 0.5951], ["C", 0.1678, 0.1669, 0.5941], ["C", 0.3364, 0.5023, 0.594], ["C", 0.4999, 0.8351, 0.5947], ["C", 0.5013, 0.3342, 0.5949], ["C", 0.6701, 0.6712, 0.595], ["C", 0.8334, 0.0019, 0.596], ["C", 0.6657, 0.1677, 0.5952], ["C", 0.8363, 0.5021, 0.5946], ["C", 0.0017, 0.8358, 0.5955], ["C", 0.003, 0.3323, 0.5951], ["Si", 0.1664, 0.6669, 0.5526], ["Si", 0.333, 0.9998, 0.553], ["Si", 0.1666, 0.1665, 0.5526], ["Si", 0.3336, 0.5001, 0.5525], ["Si", 0.5001, 0.8338, 0.5527], ["Si", 0.5, 0.333, 0.5528], ["Si", 0.6675, 0.6679, 0.5528], ["Si", 0.8333, 0.0003, 0.5533], ["Si", 0.6662, 0.1666, 0.553], ["Si", 0.8338, 0.5004, 0.5527], ["Si", 0.0004, 0.8338, 0.5531], ["Si", 0.0005, 0.3326, 0.553], ["C", 0.1667, 0.5, 0.5388], ["C", 0.3333, 0.8333, 0.5388], ["C", 0.1667, 1.0, 0.5388], ["C", 0.3333, 0.3333, 0.5388], ["C", 0.5, 0.6667, 0.5388], ["C", 0.5, 0.1667, 0.5388], ["C", 0.6667, 0.5, 0.5388], ["C", 0.8333, 0.8333, 0.5388], ["C", 0.6667, 1.0, 0.5388], ["C", 0.8333, 0.3333, 0.5388], ["C", 0.0, 0.6667, 0.5388], ["C", 0.0, 0.1667, 0.5388], ["Si", 0.1667, 0.5, 0.4968], ["Si", 0.3333, 0.8333, 0.4968], ["Si", 0.1667, 1.0, 0.4968], ["Si", 0.3333, 0.3333, 0.4968], ["Si", 0.5, 0.6667, 0.4968], ["Si", 0.5, 0.1667, 0.4968], ["Si", 0.6667, 0.5, 0.4968], ["Si", 0.8333, 0.8333, 0.4968], ["Si", 0.6667, 1.0, 0.4968], ["Si", 0.8333, 0.3333, 0.4968], ["Si", 0.0, 0.6667, 0.4968], ["Si", 0.0, 0.1667, 0.4968], ["C", 0.1667, 0.6667, 0.4828], ["C", 0.3333, 0.0, 0.4828], ["C", 0.1667, 0.1667, 0.4828], ["C", 0.3333, 0.5, 0.4828], ["C", 0.5, 0.8333, 0.4828], ["C", 0.5, 0.3333, 0.4828], ["C", 0.6667, 0.6667, 0.4828], ["C", 0.8333, 0.0, 0.4828], ["C", 0.6667, 0.1667, 0.4828], ["C", 0.8333, 0.5, 0.4828], ["C", 0.0, 0.8333, 0.4828], ["C", 0.0, 0.3333, 0.4828], ["Si", 0.1667, 0.6667, 0.4408], ["Si", 0.3333, 0.0, 0.4408], ["Si", 0.1667, 0.1667, 0.4408], ["Si", 0.3333, 0.5, 0.4408], ["Si", 0.5, 0.8333, 0.4408], ["Si", 0.5, 0.3333, 0.4408], ["Si", 0.6667, 0.6667, 0.4408], ["Si", 0.8333, 0.0, 0.4408], ["Si", 0.6667, 0.1667, 0.4408], ["Si", 0.8333, 0.5, 0.4408], ["Si", 0.0, 0.8333, 0.4408], ["Si", 0.0, 0.3333, 0.4408], ["C", 1.0, 0.5, 0.427], ["C", 0.1667, 0.8333, 0.427], ["C", 0.0, 0.0, 0.427], ["C", 0.1667, 0.3333, 0.427], ["C", 0.3333, 0.6667, 0.427], ["C", 0.3333, 0.1667, 0.427], ["C", 0.5, 0.5, 0.427], ["C", 0.6667, 0.8333, 0.427], ["C", 0.5, 1.0, 0.427], ["C", 0.6667, 0.3333, 0.427], ["C", 0.8333, 0.6667, 0.427], ["C", 0.8333, 0.1667, 0.427], ["Si", 1.0, 0.5, 0.3849], ["Si", 0.1667, 0.8333, 0.3849], ["Si", 0.0, 0.0, 0.3849], ["Si", 0.1667, 0.3333, 0.3849], ["Si", 0.3333, 0.6667, 0.3849], ["Si", 0.3333, 0.1667, 0.3849], ["Si", 0.5, 0.5, 0.3849], ["Si", 0.6667, 0.8333, 0.3849], ["Si", 0.5, 1.0, 0.3849], ["Si", 0.6667, 0.3333, 0.3849], ["Si", 0.8333, 0.6667, 0.3849], ["Si", 0.8333, 0.1667, 0.3849], ["C", 0.1667, 0.6667, 0.3709], ["C", 0.3333, 0.0, 0.3709], ["C", 0.1667, 0.1667, 0.3709], ["C", 0.3333, 0.5, 0.3709], ["C", 0.5, 0.8333, 0.3709], ["C", 0.5, 0.3333, 0.3709], ["C", 0.6667, 0.6667, 0.3709], ["C", 0.8333, 0.0, 0.3709], ["C", 0.6667, 0.1667, 0.3709], ["C", 0.8333, 0.5, 0.3709], ["C", 0.0, 0.8333, 0.3709], ["C", 0.0, 0.3333, 0.3709], ["H", 0.1667, 0.6667, 0.3472], ["H", 0.3333, 0.0, 0.3472], ["H", 0.1667, 0.1667, 0.3472], ["H", 0.3333, 0.5, 0.3472], ["H", 0.5, 0.8333, 0.3472], ["H", 0.5, 0.3333, 0.3472], ["H", 0.6667, 0.6667, 0.3472], ["H", 0.8333, 0.0, 0.3472], ["H", 0.6667, 0.1667, 0.3472], ["H", 0.8333, 0.5, 0.3472], ["H", 0.0, 0.8333, 0.3472], ["H", 0.0, 0.3333, 0.3472], ["Si", 0.997, 0.4997, 0.0001], ["Si", 0.1696, 0.8317, 0.0003], ["Si", 0.9996, 0.9977, 0.9994], ["Si", 0.1587, 0.3302, 0.999], ["Si", 0.3304, 0.6635, 0.9984], ["Si", 0.334, 0.164, 0.0], ["Si", 0.4936, 0.4963, 0.9992], ["Si", 0.67, 0.8316, 0.0007], ["Si", 0.4981, 0.9924, 0.0009], ["Si", 0.6689, 0.3424, 0.0008], ["Si", 0.8349, 0.667, 0.0008], ["Si", 0.8254, 0.1676, 0.0001], ["C", 0.1669, 0.6648, 0.0138], ["C", 0.334, 0.9985, 0.0142], ["C", 0.1663, 0.1661, 0.0126], ["C", 0.3279, 0.4967, 0.0128], ["C", 0.4995, 0.8277, 0.0138], ["C", 0.4976, 0.3333, 0.014], ["C", 0.6645, 0.6624, 0.0135], ["C", 0.834, 0.0017, 0.0135], ["C", 0.6608, 0.1675, 0.0139], ["C", 0.8345, 0.5025, 0.015], ["C", 0.0013, 0.8335, 0.0139], ["C", 0.9958, 0.3316, 0.0138], ["Si", 0.167, 0.6661, 0.0557], ["Si", 0.3335, 0.9999, 0.056], ["Si", 0.1665, 0.1667, 0.0554], ["Si", 0.332, 0.4993, 0.0553], ["Si", 0.4995, 0.8317, 0.0558], ["Si", 0.4994, 0.3333, 0.0558], ["Si", 0.666, 0.6653, 0.0557], ["Si", 0.8338, 0.0006, 0.0556], ["Si", 0.6653, 0.167, 0.0559], ["Si", 0.8336, 0.5005, 0.0563], ["Si", 0.0002, 0.8334, 0.0558], ["Si", 0.9994, 0.333, 0.0557], ["C", 0.1667, 0.5, 0.0698], ["C", 0.3333, 0.8333, 0.0698], ["C", 0.1667, 1.0, 0.0698], ["C", 0.3333, 0.3333, 0.0698], ["C", 0.5, 0.6667, 0.0698], ["C", 0.5, 0.1667, 0.0698], ["C", 0.6667, 0.5, 0.0698], ["C", 0.8333, 0.8333, 0.0698], ["C", 0.6667, 1.0, 0.0698], ["C", 0.8333, 0.3333, 0.0698], ["C", 0.0, 0.6667, 0.0698], ["C", 0.0, 0.1667, 0.0698], ["Si", 0.1667, 0.5, 0.1118], ["Si", 0.3333, 0.8333, 0.1118], ["Si", 0.1667, 1.0, 0.1118], ["Si", 0.3333, 0.3333, 0.1118], ["Si", 0.5, 0.6667, 0.1118], ["Si", 0.5, 0.1667, 0.1118], ["Si", 0.6667, 0.5, 0.1118], ["Si", 0.8333, 0.8333, 0.1118], ["Si", 0.6667, 1.0, 0.1118], ["Si", 0.8333, 0.3333, 0.1118], ["Si", 0.0, 0.6667, 0.1118], ["Si", 0.0, 0.1667, 0.1118], ["C", 0.1667, 0.6667, 0.1258], ["C", 0.3333, 0.0, 0.1258], ["C", 0.1667, 0.1667, 0.1258], ["C", 0.3333, 0.5, 0.1258], ["C", 0.5, 0.8333, 0.1258], ["C", 0.5, 0.3333, 0.1258], ["C", 0.6667, 0.6667, 0.1258], ["C", 0.8333, 0.0, 0.1258], ["C", 0.6667, 0.1667, 0.1258], ["C", 0.8333, 0.5, 0.1258], ["C", 0.0, 0.8333, 0.1258], ["C", 0.0, 0.3333, 0.1258], ["Si", 0.1667, 0.6667, 0.1678], ["Si", 0.3333, 0.0, 0.1678], ["Si", 0.1667, 0.1667, 0.1678], ["Si", 0.3333, 0.5, 0.1678], ["Si", 0.5, 0.8333, 0.1678], ["Si", 0.5, 0.3333, 0.1678], ["Si", 0.6667, 0.6667, 0.1678], ["Si", 0.8333, 0.0, 0.1678], ["Si", 0.6667, 0.1667, 0.1678], ["Si", 0.8333, 0.5, 0.1678], ["Si", 0.0, 0.8333, 0.1678], ["Si", 0.0, 0.3333, 0.1678], ["C", 1.0, 0.5, 0.1816], ["C", 0.1667, 0.8333, 0.1816], ["C", 0.0, 0.0, 0.1816], ["C", 0.1667, 0.3333, 0.1816], ["C", 0.3333, 0.6667, 0.1816], ["C", 0.3333, 0.1667, 0.1816], ["C", 0.5, 0.5, 0.1816], ["C", 0.6667, 0.8333, 0.1816], ["C", 0.5, 1.0, 0.1816], ["C", 0.6667, 0.3333, 0.1816], ["C", 0.8333, 0.6667, 0.1816], ["C", 0.8333, 0.1667, 0.1816], ["Si", 1.0, 0.5, 0.2237], ["Si", 0.1667, 0.8333, 0.2237], ["Si", 0.0, 0.0, 0.2237], ["Si", 0.1667, 0.3333, 0.2237], ["Si", 0.3333, 0.6667, 0.2237], ["Si", 0.3333, 0.1667, 0.2237], ["Si", 0.5, 0.5, 0.2237], ["Si", 0.6667, 0.8333, 0.2237], ["Si", 0.5, 1.0, 0.2237], ["Si", 0.6667, 0.3333, 0.2237], ["Si", 0.8333, 0.6667, 0.2237], ["Si", 0.8333, 0.1667, 0.2237], ["C", 0.1667, 0.6667, 0.2377], ["C", 0.3333, 0.0, 0.2377], ["C", 0.1667, 0.1667, 0.2377], ["C", 0.3333, 0.5, 0.2377], ["C", 0.5, 0.8333, 0.2377], ["C", 0.5, 0.3333, 0.2377], ["C", 0.6667, 0.6667, 0.2377], ["C", 0.8333, 0.0, 0.2377], ["C", 0.6667, 0.1667, 0.2377], ["C", 0.8333, 0.5, 0.2377], ["C", 0.0, 0.8333, 0.2377], ["C", 0.0, 0.3333, 0.2377], ["H", 0.1667, 0.6667, 0.2614], ["H", 0.3333, 0.0, 0.2614], ["H", 0.1667, 0.1667, 0.2614], ["H", 0.3333, 0.5, 0.2614], ["H", 0.5, 0.8333, 0.2614], ["H", 0.5, 0.3333, 0.2614], ["H", 0.6667, 0.6667, 0.2614], ["H", 0.8333, 0.0, 0.2614], ["H", 0.6667, 0.1667, 0.2614], ["H", 0.8333, 0.5, 0.2614], ["H", 0.0, 0.8333, 0.2614], ["H", 0.0, 0.3333, 0.2614], ["O", 0.623, 0.4226, 0.796], ["Tb", 0.8885, 0.0744, 0.6796], ["O", 0.3808, 0.5832, 0.7992], ["O", 0.1797, 0.8329, 0.9644], ["O", 0.5165, 0.5097, 0.6437], ["O", 0.3835, 0.3537, 0.8494], ["Tb", 0.9081, 0.0964, 0.7989], ["Tb", 0.9659, 0.3301, 0.7363], ["O", 0.3276, 0.1669, 0.645], ["O", 0.9314, 0.2896, 0.8998], ["O", 0.91, 0.6409, 0.7538], ["O", 0.1077, 0.1391, 0.904], ["O", 0.1987, 0.3402, 0.6446], ["O", 0.1174, 0.6899, 0.9043], ["O", 0.0734, 0.5867, 0.7031], ["Tb", 0.6711, 0.2397, 0.8043], ["O", 0.8818, 0.8668, 0.6961], ["Tb", 0.0221, 0.8197, 0.9359], ["O", 0.7176, 0.3332, 0.8566], ["Tb", 0.6076, 0.1794, 0.6777], ["O", 0.1425, 0.3234, 0.9616], ["Tb", 0.4607, 0.8328, 0.8134], ["O", 0.5037, 0.3218, 0.9096], ["O", 0.0106, 0.0143, 0.6458], ["O", 0.8956, 0.3126, 0.7871], ["O", 0.078, 0.4831, 0.8508], ["O", 0.8419, 0.6732, 0.964], ["Tb", 0.633, 0.0122, 0.7448], ["O", 0.5866, 0.6739, 0.9035], ["O", 0.4815, 0.4881, 0.9625], ["O", 0.8362, 0.665, 0.6455], ["Tb", 0.9255, 0.5447, 0.8693], ["Tb", 0.6748, 0.4562, 0.7444], ["O", 0.3458, 0.1634, 0.9631], ["O", 0.0675, 0.277, 0.7], ["Tb", 0.138, 0.903, 0.8146], ["O", 0.572, 0.1786, 0.7572], ["Tb", 0.6839, 0.684, 0.6746], ["O", 0.8229, 0.1737, 0.6459], ["O", 0.7362, 0.9706, 0.9056], ["O", 0.9392, 0.6925, 0.8341], ["Tb", 0.4403, 0.574, 0.8663], ["Tb", 0.537, 0.1691, 0.9418], ["O", 0.8743, 0.077, 0.7462], ["Tb", 0.4646, 0.2115, 0.865], ["Tb", 0.8724, 0.5184, 0.6765], ["O", 0.2454, 0.9912, 0.8571], ["Tb", 0.7892, 0.833, 0.8767], ["O", 0.6406, 0.4824, 0.6969], ["O", 0.6606, 0.0118, 0.6962], ["O", 0.2344, 0.7734, 0.7955], ["O", 0.0079, 0.4933, 0.6442], ["Tb", 0.9259, 0.1194, 0.9342], ["O", 0.3312, 0.66, 0.961], ["Tb", 0.6637, 0.5432, 0.9325], ["O", 0.4193, 0.8108, 0.7334], ["Tb", 0.3066, 0.8598, 0.881], ["O", 0.1283, 0.2887, 0.8133], ["Tb", 0.1619, 0.9804, 0.6751], ["Tb", 0.4663, 0.8194, 0.6772], ["O", 0.6667, 0.676, 0.7545], ["O", 0.5027, 0.0464, 0.8995], ["O", 0.5322, 0.0628, 0.8366], ["O", 0.6531, 0.8366, 0.6466], ["O", 0.3985, 0.1539, 0.6978], ["O", 0.2802, 0.1163, 0.7927], ["O", 0.6816, 0.3477, 0.6451], ["Tb", 0.3575, 0.3479, 0.8011], ["O", 0.2655, 0.4513, 0.9001], ["O", 0.4099, 0.3673, 0.748], ["O", 0.8527, 0.6866, 0.8998], ["O", 0.6737, 0.3675, 0.9643], ["O", 0.1721, 0.5135, 0.7536], ["Tb", 0.3994, 0.355, 0.6776], ["O", 0.0017, 0.9926, 0.9624], ["Tb", 0.9081, 0.8529, 0.7435], ["Tb", 0.5365, 0.8222, 0.9345], ["O", 0.4186, 0.5863, 0.6952], ["O", 0.9389, 0.9016, 0.7935], ["O", 0.1496, 0.9236, 0.7294], ["O", 0.1661, 0.8315, 0.6462], ["O", 0.3276, 0.6664, 0.6437], ["Tb", 0.4182, 0.5922, 0.7458], ["O", 0.4979, 0.9745, 0.9644], ["O", 0.4916, 0.9945, 0.6459], ["O", 0.992, 0.5013, 0.9644], ["O", 0.4057, 0.7575, 0.8586], ["Tb", 0.1289, 0.4956, 0.8038], ["O", 0.6518, 0.7165, 0.8399], ["O", 0.8733, 0.0765, 0.8492], ["O", 0.6823, 0.8297, 0.9644], ["Tb", 0.7254, 0.1303, 0.874], ["Tb", 0.1551, 0.7177, 0.7433], ["Tb", 0.3492, 0.1306, 0.7462], ["O", 0.6641, 0.9972, 0.7926], ["Tb", 0.0926, 0.2813, 0.867], ["O", 0.7871, 0.3327, 0.7107], ["Tb", 0.2969, 0.2999, 0.931], ["Tb", 0.1364, 0.5195, 0.9314], ["O", 0.8049, 0.1695, 0.9643], ["Tb", 0.1734, 0.4877, 0.674], ["Tb", 0.7587, 0.6642, 0.805]]}, "definitions": "The barrier for holes is the channel's valence edge less the insulator's, and that for electrons is the insulator's conduction edge less the channel's. By our own rule, the glass's valence edge passes over one filled level for every 20 anions, which in oxides usually puts it 0.2 to 0.7 eV under the highest, and with nitrogen can put it further. Its conduction edge passes over up to as many empty levels that are spread over fewer than ten atoms.", "notes_on_the_results": {"caveats": ["Half or more of this design's stacks partly crystallised, so its mean barriers aren't those of a wholly amorphous insulator."]}, "run_times": ["r²SCAN and HSE06 on the channel's crystal in our DFT code (8 atoms): 8 s on 16 vCPUs (Intel Xeon).", "melt, quench and vibrations of the glass with PET-MAD, 6 runs (95 atoms): 2,027 to 2,539 s each on 4 vCPUs (AMD EPYC).", "r²SCAN relaxation of the glass in our DFT code, 6 runs (95 atoms): 109 to 561 s each on 16 vCPUs (AMD EPYC, Intel Xeon).", "levels of the glass in our DFT code, once with HSE06 and twice with dielectric-dependent PBE0, 6 runs (95 atoms): 208 to 405 s each on 16 vCPUs (AMD EPYC).", "melt and quench of the insulator on the channel with PET-MAD, 10 runs (270 atoms): 824 to 5,492 s each on 16 vCPUs (AMD EPYC, Intel Xeon).", "r²SCAN relaxation of the stack in our DFT code, 10 runs (366 atoms): 248 to 428 s each on 16 vCPUs (AMD EPYC, Intel Xeon)."]}